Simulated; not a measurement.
{"formula": "Ag5Ga3", "space_group": "P-4m2", "property": "Bader charges", "method": {"name": "r²SCAN, with Bader's analysis of the density", "program": "our DFT code", "known_error": "In our tests on over 100 crystals, our DFT code's and VASP's mean charges of an element differed by 0.01 e in the median, and by about 0.3 e at most, in perchlorates, where our DFT code's match a calculation with all the electrons."}, "notes": ["Sites are numbered by element in the order of the structure's list, and are given only where an element's atoms differ by 0.05 e or more.", "A Bader charge is not an oxidation state: in a salt it's usually smaller, and in an alloy it also counts how the atoms share the space.", "Our own script averages the atoms' charges, and gives any maximum of the density on a bond between two like atoms of a non-metal or metalloid to those atoms.", "Electrons between the atoms, as in an electride, count as an atom's unless the density has a maximum there."], "values": {"mean_charges_e": {"Ag": -0.11, "Ga": 0.19}, "charges_of_unlike_sites_e": {"Ag1": -0.09, "Ag2": -0.09, "Ag3": -0.15, "Ag4": -0.12, "Ga1": 0.15, "Ga2": 0.21}, "mean_basin_volumes_Å3": {"Ag": 17.6, "Ga": 15.9}}, "structure": {"cell": {"a": 4.092, "c": 8.083}, "sites": [["Ag", "1a", 0, 0, 0], ["Ag", "1b", 0.5, 0.5, 0], ["Ag", "1c", 0.5, 0.5, 0.5], ["Ag", "2g", 0, 0.5, 0.2561], ["Ga", "1d", 0, 0, 0.5], ["Ga", "2g", 0, 0.5, 0.7528]], "relaxed_in": "r²SCAN", "starting_structure": "a calculated one, made by putting other elements into a structure from the Materials Project or the Crystallography Open Database and relaxing it with the learned potential PET-OMat"}, "ground_state": {"method": "r²SCAN", "program": "our DFT code", "energy_above_hull_meV_per_atom": 51, "magnetic_order": "none"}, "run_times": {"this_property": ["Our DFT code, r²SCAN single point with Bader charges (8 atoms, 648 k-points): 37 s on 4 vCPUs (Intel Xeon)."]}}